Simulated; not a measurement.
{"formula": "Ca4Sb2S", "space_group": "I-42d", "property": "surface energy and band edges", "of": {"face": "(1 1 2)", "terminations": ["Ca, with Ca at 0.62 Å and Sb at 1.07 Å beneath it as cut", "Ca, with S at 1.04 Å beneath it as cut"]}, "method": {"name": "r²SCAN+rVV10 on a slab", "program": "dft"}, "notes": ["The cut breaks 11.7 Ca–Sb (3.11 to 3.39 Å) and 1.9 Ca–S (2.94 Å) bonds per nm², besides 5.8 Ca–S (3.41 Å) contacts, for the two new faces together.", "The slab's two sides differ, so its energy and stress are their means, and any pair of numbers is in the order of the terminations.", "The slab is bare and stoichiometric. A learned potential (PET-OMat) chose its cut.", "The values leave out spin–orbit coupling.", "The remaining notes are on the crystal's structure and ground state.", "The gap in r²SCAN+rVV10 is typically 20 to 30% too narrow, by our tests.", "With spin–orbit coupling a gap in r²SCAN+rVV10 is usually too narrow, so it needn't be nearer the real one than the gap without."], "caution": "Some of these results are doubtful; see the notes after them.", "structure": {"cell": {"a": 9.103, "c": 9.419}, "sites": [["Ca", "16e", 0.071, 0.1903, 0.3041], ["Sb", "8d", 0.3724, 0.25, 0.125], ["S", "4a", 0, 0, 0]], "relaxed_in": "r²SCAN+rVV10", "starting_structure": "a calculated one from the Materials Project", "slab": {"atoms": 70, "thickness_A": 19.0, "surface_cell": {"a": 7.98, "b": 12.87, "gamma": 90.0}}}, "values": {"mean_surface_energy_J_per_m2": null, "ionisation_energy_eV": null, "electron_affinity_eV": null}, "ground_state": {"method": "r²SCAN+rVV10", "program": "dft", "energy_above_hull_meV_per_atom": 68, "magnetic_order": "none"}, "notes_on_the_results": {"notes": ["As cut, the slab has an electric field inside, from a polar cut or from charge that passes between its sides, and it wasn't relaxed. Another termination of this face needn't have one. Such a field tilts a slab's levels, and makes its energy depend on its thickness. So its figures are unreliable, and none is given as a value."], "on_the_method": {"known_error": "None applies, since it gives no value."}}, "run_times": {"this_property": ["The learned potential PET-OMat, first guess at the structure, which DFT may not use (14 atoms): 7 s on 4 vCPUs (Intel Xeon).", "The learned potential PET-OMat, screening and relaxations of candidate slabs, 5 runs (at most 128 atoms): from 71 s (1 face) to 5.4 min (12 faces) on 16 vCPUs, summing to 12 min.", "r²SCAN+rVV10 single point, 32 runs: from 8 s (28 atoms, 9 k-points, cell with vacuum) to 8.9 min (140 atoms, 18 k-points, cell with vacuum) on 16 vCPUs, summing to 74 min.", "r²SCAN+rVV10 single point, 5 runs (14 atoms): from 17 s (54 k-points) to 51 s (42 k-points) on 4 vCPUs (Intel Xeon), summing to 2.7 min.", "r²SCAN+rVV10 relaxation in a fixed cell, 8 runs (cell with vacuum): from 19 s (42 atoms, 4 k-points, 5 steps) to 5.3 min (140 atoms, 6 k-points, 6 steps) on 16 vCPUs, summing to 12 min.", "r²SCAN+rVV10 single point with band energies, 3 runs (cell with vacuum): from 83 s (42 atoms, 16 k-points, bands at 20 k-points) to 7.3 min (140 atoms, 8 k-points, bands at 10 k-points) on 16 vCPUs (AMD EPYC), summing to 12 min.", "r²SCAN+rVV10 single point with band energies, 2 runs (14 atoms, bands at 1 k-point): 14 s (45 k-points) and 15 s (3×3×3 k-mesh) on 4 vCPUs (Intel Xeon).", "HSE06 single point, 4 runs: from 39 s (14 atoms, 45 k-points) to 5.0 min (56 atoms, 6 k-points, cell with vacuum) on 16 vCPUs, summing to 12 min.", "Together these used 33 vCPU-hours.", "These runs were for 9 cuts of its faces together."]}}